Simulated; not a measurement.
{"formula": "Y2Ru3PtSi4", "space_group": "P-4m2", "property": "Mössbauer parameters", "of": {"nucleus": "99Ru"}, "method": {"name": "r²SCAN", "program": "dft", "known_error": "In our tests its isomer shifts missed 11 measured ones by 0.06 mm/s on average, of a range of 1.9."}, "notes": ["The parameters are for atoms at rest. Velocities are for the γ ray of 89.4 keV. The coupling is eQVzz, for the excited level's tabulated quadrupole moment Q of +231 mb (Stone, IAEA, INDC(NDS)-0833, 2021). A site's number counts its element's sites in the structure's order.", "The isomer shift is against Ru metal, from the density at the nucleus by a straight line that is fitted to the measured shifts of 11 sites. Four of those are complex ions, which we calculated in salts of our own choice. We haven't compared this nucleus's calculated couplings with measured ones.", "Spin–orbit coupling is left out, which can move the gradients at and beside Pt. In our tests it moved some heavy elements' by next to nothing, and Bi's in Bi₂Se₃ by over half."], "structure": {"cell": {"a": 4.114, "c": 9.775}, "sites": [["Y", "2g", 0, 0.5, 0.2427], ["Ru", "1a", 0, 0, 0], ["Ru", "1b", 0.5, 0.5, 0], ["Ru", "1c", 0.5, 0.5, 0.5], ["Pt", "1d", 0, 0, 0.5], ["Si", "2g", 0, 0.5, 0.6294], ["Si", "2g", 0, 0.5, 0.8827]], "relaxed_in": "r²SCAN", "starting_structure": "a guess, made by putting other elements into another crystal's structure, and relaxing or resizing it with learned potentials"}, "values": {"sites": {"Ru1": {"isomer_shift_mm_per_s": -0.26, "quadrupole_coupling_mm_per_s": 0.6, "Vzz_1e21_V_per_m2": 7.71, "asymmetry": 0, "Vzz_axis": "along c"}, "Ru2": {"isomer_shift_mm_per_s": -0.26, "quadrupole_coupling_mm_per_s": 0.6, "Vzz_1e21_V_per_m2": 7.76, "asymmetry": 0, "Vzz_axis": "along c"}, "Ru3": {"isomer_shift_mm_per_s": -0.41, "quadrupole_coupling_mm_per_s": -0.5, "Vzz_1e21_V_per_m2": -6.51, "asymmetry": 0, "Vzz_axis": "along c"}}, "mean_isomer_shift_mm_per_s": -0.31}, "ground_state": {"method": "r²SCAN", "program": "dft", "energy_above_hull_meV_per_atom": 0, "magnetic_order": "none"}, "notes_on_the_results": {"notes": ["By Löwdin's projections, Ru1's d orbitals hold 7.58 electrons, and dxy + dx²−y² − (dxz + dyz)/2 − dz² is −0.12, with z along the axis of Vzz; Ru2's d orbitals hold 7.57 electrons, and dxy + dx²−y² − (dxz + dyz)/2 − dz² is −0.13, with z along the axis of Vzz; Ru3's d orbitals hold 7.54 electrons, and dxy + dx²−y² − (dxz + dyz)/2 − dz² is −0.21, with z along the axis of Vzz. These counts move charge from anions to cations, so they compare only between sites with like neighbours, and to about 0.03 electron. A positive imbalance makes Vzz more positive, but uneven p orbitals, which aren't counted, often outweigh it."]}, "run_times": {"this_property": ["r²SCAN single point with electric field gradients (10 atoms, 2,352 k-points): 21 s on 16 vCPUs (AMD EPYC).", "r²SCAN single point with electric field gradients (10 atoms, 1,152 k-points): 42 s on 4 vCPUs (AMD EPYC).", "r²SCAN single point (10 atoms, 576 k-points): 31 s on 4 vCPUs (AMD EPYC).", "Together these used 10 vCPU-minutes."]}}